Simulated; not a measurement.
{"formula": "FeInCrF6", "space_group": "C2", "property": "magnetic ground state among collinear orders", "method": {"name": "r²SCAN+U (U = 2.5 eV on Fe and 1 eV on Cr)", "program": "dft", "known_error": "On oxides and halides with a U in our tests, it told rightly whether a magnet has a net moment or is an antiferromagnet in 158 of 184, missed measured ordered moments by 0.3 μB on average, and gave an order to 10 of 11 that really have none. Its competing phases and elements may have used one too. Put on one zero, their energies agreed within 0.13 meV per atom in nine of ten, but about one magnetic run in fifty ended in another state."}, "notes": ["The moments are spins alone, and a site's is that within a sphere whose radius is about 0.4 of its atom's shortest bond.", "A label such as F2 counts that element's sites, in the structure's order.", "The crystal's structure is within 0.1 Å of space group P312.", "In our tests on five chlorides and bromides, the gap in r²SCAN with a U was up to 1.5 eV too narrow. We have tested no fluoride, whose gap may be several eV too narrow.", "With a U, an order of the d orbitals can distort a crystal far more than it really does."], "caution": "Some of these results are doubtful; see the notes after them.", "values": {"magnetic_order": "ferromagnetic", "kind_of_order_is_decided_in_this_method": false, "net_moment_μB_per_formula_unit": 7.0, "magnetisation_T": 0.55, "site_moments_μB": {"Fe": 3.5, "Cr": 2.42, "F2": 0.04, "F3": 0.04, "F1": 0.04}, "list_of_orders": [{"order": "parallel spins", "energy_meV_per_magnetic_atom": 0}, {"order": "spins opposed in none of the Cr–Fe pairs at 3.10 Å and all of the Fe–Fe pairs at 5.89 Å", "energy_meV_per_magnetic_atom": 0.0}, {"order": "spins opposed in 1/3 of the Cr–Fe pairs at 3.10 Å and all of the Fe–Fe pairs at 5.89 Å", "energy_meV_per_magnetic_atom": 1.3}, {"order": "spins opposed in all of the Cr–Fe pairs at 3.10 Å and all of the Fe–Fe pairs at 5.89 Å", "energy_meV_per_magnetic_atom": 6.8}, {"order": "Cr opposed to Fe (spins opposed in all of the Cr–Fe pairs at 3.10 Å and none of the Fe–Fe pairs at 5.89 Å)", "energy_meV_per_magnetic_atom": 6.8}]}, "structure": {"cell": {"a": 5.353, "b": 9.336, "c": 5.893, "beta": 90.18}, "sites": [["Fe", "2a", 0, 0, 0], ["In", "2b", 0, 0.6639, 0.5], ["Cr", "2a", 0, 0.3327, 0], ["F", "4c", 0.1257, 0.1765, 0.8201], ["F", "4c", 0.1631, 0.4732, 0.8163], ["F", "4c", 0.1975, 0.8448, 0.8243]], "relaxed_in": "r²SCAN+U (U = 2.5 eV on Fe and 1 eV on Cr)", "starting_structure": "a calculated one from the Alexandria database"}, "ground_state": {"method": "r²SCAN+U", "program": "dft", "energy_above_hull_meV_per_atom": 43}, "notes_on_the_results": {"notes": ["By their coarse meshes of k-points, the list's energies can be several meV off.", "The crystal's relaxation began in space group P312 with 9 atoms in the primitive cell, and didn't keep that symmetry.", "The magnetic order is undecided, since the lowest states are too close to rank with confidence. One of them has opposed spins and no net moment, and the values are for another.", "No state is clearly lower than this one, of those found from 14 collinear starts. The list's distances and energies, per Fe or Cr atom, are from rougher runs with fewer k-points, on the structure relaxed from parallel spins. With the two compared states relaxed and with the full k-points, the best other state (spins opposed in 1/3 of the Cr–Fe pairs at 3.10 Å and half of Fe–Fe at 5.89 Å) lies 0.3 meV per Fe or Cr atom lower. That is so slight that parallel spins are shown by convention. The gap depends on the order: in r²SCAN+U and on the same k-points, another state, with opposed spins and no net moment, has a gap that is 0.15 eV wider. The list leaves out further states, from +1.3 up.", "The electrons with a U may settle in several states, and this is the lowest that a search found in this cell. The orbitals with a U have less symmetry than the starting structure, and the atoms were free to follow."]}}